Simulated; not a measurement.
{"formula": "C6H2PO2F5", "space_group": "P2_1", "property": "point defect", "of": {"defect": "Cl on F's site", "site": ["F", "2a", 0.2199, 0.7426, 0.643]}, "method": {"name": "DD-RSH-CAM supercell at one k-point, with the atoms held where r²SCAN+rVV10 left them after a search in PBEsol, and corrected for its size", "program": "VASP 6.6.1, with our DFT code for the band gap and the permittivities, and pydefect 0.10.1 for the correction"}, "notes": ["An electron that might trap itself beside it wasn't sought. Only the nearest neighbours are listed, so longer bonds may be left out.", "In our tests on nine oxides of Zn, Cd or main-group metals, DD-RSH-CAM's gap was always wider than the measured one, by 0.7 eV on average. So this gap may be too wide, and levels may lie nearer one edge or both than is given.", "The remaining notes are on the crystal's structure and ground state.", "In a crystal of molecules, the gap in r²SCAN+rVV10 was typically 35 to 45% narrower than by G₀W₀ in our tests."], "caution": "Some of these results are doubtful; see the notes after them.", "structure": {"cell": {"a": 5.934, "b": 5.814, "c": 10.704, "beta": 93.9}, "sites": [["C", "2a", 0.0971, 0, 0.3838], ["C", "2a", 0.1105, 0.1921, 0.7899], ["C", "2a", 0.1014, 0.6468, 0.2688], ["C", "2a", 0.116, 0.5479, 0.671], ["C", "2a", 0.216, 0.3946, 0.7565], ["C", "2a", 0.2062, 0.7979, 0.3543], ["H", "2a", 0.1, 0.2289, 0.0557], ["H", "2a", 0.472, 0.0007, 0.8872], ["P", "2a", 0.2457, 0.0184, 0.9137], ["O", "2a", 0.1363, 0.7888, 0.9229], ["O", "2a", 0.2561, 0.1721, 0.0327], ["F", "2a", 0.1966, 0.1471, 0.4644], ["F", "2a", 0.2199, 0.7426, 0.643], ["F", "2a", 0.214, 0.455, 0.244], ["F", "2a", 0.42, 0.4458, 0.8088], ["F", "2a", 0.4102, 0.7513, 0.4072]], "relaxed_in": "r²SCAN+rVV10", "starting_structure": "a calculated one from the Materials Cloud three-dimensional crystals database, as copied in the data set Massive Atomic Diversity"}, "values": {"host_band_gap_eV": 7.37, "stable_charges": [0], "transition_levels": []}, "ground_state": {"method": "r²SCAN+rVV10", "program": "our DFT code", "energy_above_hull_meV_per_atom": 462, "magnetic_order": "none"}, "notes_on_the_results": {"notes": ["Charges from +2 to −2 were calculated, in a supercell of 128 atoms whose images lie 11.9 Å apart. There, at one mean-value k-point, away from Γ, VASP relaxed 16 defect structures with PBEsol, and then, with r²SCAN+rVV10, the best at each charge that the defect held. A relaxation stops, often at its first step in the second functional, once it is predicted to gain under 4 meV more in the first or 8 meV in the second, and that gain is counted. One that runs out of steps may have up to 50 meV left. The size correction (after Kumagai and Oba) uses a static permittivity of 2.8 to 3.5 by axis. Of three sites it is on the one that is lowest at a charge of 0, by 0.02 and 0.13 eV in PBEsol. Its other charges were started only there, and on another site its levels may differ. Of the five sites that F has, only three were calculated.", "VASP then ran DD-RSH-CAM on one of the defect's structures and on the perfect cell, with the atoms held. Those are the states that were stable in r²SCAN or might become so, and the hybrid hasn't tested any other charge. The valence-band top is the perfect cell's highest level, moved by r²SCAN's step from its k-point to the true top, and the gap of 7.4 eV is DD-RSH-CAM's by our DFT code. DD-RSH-CAM's share of exact exchange falls from 100% at short range to 41% at long range, which is the inverse of the crystal's electronic permittivity, and is half way between at 0.4 Å.", "The defect is neutral at every Fermi level, with no level found in the gap. No positive state was found to be stable in the gap. No negative state was found to be stable in the gap.", "Counting from the valence-band top, the study from r²SCAN+rVV10's energies, in HSE06's gap of 5.0 eV, has no level in the gap.", "At a charge of 0, it has 1 C at 1.70 Å, where F had 1 C at 1.33 Å, and lies 0.4 Å off the site.", "At a charge of 0, DD-RSH-CAM leaves a force of 0.9 eV/Å, net of any in the perfect cell, on an atom, so that state might gain up to some tenths of an eV by relaxing."], "on_the_method": {"known_error": "This sort of defect wasn't checked systematically, but donors' levels deeper than 0.1 eV were 0.4 eV from measured ones on average, and anion vacancies' 0.2 eV."}}, "run_times": {"this_property": ["Our DFT code, r²SCAN DFPT permittivity and Born charges with their ground state (32 atoms, 36 k-points, further k-points of its own for the field's response): 27 s on 16 vCPUs (Intel Xeon).", "Our DFT code, RPA@r²SCAN dielectric matrix at one q-point with its ground state (32 atoms, 2 k-points, 1,537 empty bands, 150 eV screening cutoff): 57 s on 16 vCPUs (Intel Xeon).", "Our DFT code, DD-RSH-CAM single point (32 atoms, 18 k-points): 92 s on 16 vCPUs (Intel Xeon).", "Our DFT code, DD-RSH-CAM's screened stand-in single point with band energies (32 atoms, 18 k-points, bands at 4 k-points): 2.5 min on 16 vCPUs (AMD EPYC).", "Our DFT code, r²SCAN single point (32 atoms, 36 k-points): 25 s on 4 vCPUs (AMD EPYC).", "Our DFT code, r²SCAN single point (32 atoms, 120 k-points): 19 s on 16 vCPUs (AMD EPYC).", "Our DFT code, r²SCAN single point with band energies, 3 runs (32 atoms): from 14 s (36 k-points, bands at 28 k-points) to 31 s (36 k-points, bands at 85 k-points) on 16 vCPUs, summing to 60 s.", "Our DFT code, HSE06 single point with band energies (32 atoms, 18 k-points, bands at 3 k-points): 2.2 min on 16 vCPUs (Intel Xeon).", "Our DFT code, r²SCAN DFPT Γ-point phonons, permittivity and Born charges with their ground state (32 atoms, 36 k-points, further k-points of its own for the field's response): 2.4 min on 16 vCPUs (Intel Xeon).", "pydefect, finite-size charge corrections, 11 runs: 2 to 3 s each on 4 vCPUs, summing to 24 s.", "Its runs, timed or not, include those on the perfect crystal, and the semilocal search for the defect's structures."]}}